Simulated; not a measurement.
{"formula": "YPt2Ga3", "space_group": "C2/m", "property": "plasma frequency and Fermi velocity", "method": {"name": "r²SCAN", "program": "The DFT code and BoltzTraP2 26.3.1", "known_error": "In our tests on 28 metals, its plasma frequencies missed the measured ones by 13% in the median and were mostly too high, most of all in the magnets Fe and FeSn, at 1.7 and 2.6 times the measured."}, "notes": ["BoltzTraP2 interpolated the bands from 1527 irreducible k-points. The sums over the Fermi surface are at 300 K, without spin–orbit coupling. The plasma frequency is Drude's, unscreened. All electrons are taken to have one mean free path λ, which isn't calculated. Correlations that make electrons heavier are left out."], "structure": {"cell": {"a": 16.644, "b": 4.051, "c": 9.826, "beta": 103.57}, "sites": [["Y", "2a", 0, 0, 0], ["Y", "4i", 0.1503, 0, 0.7016], ["Pt", "4i", 0.2094, 0, 0.0984], ["Pt", "4i", 0.3556, 0, 0.55], ["Pt", "4i", 0.4893, 0, 0.2254], ["Ga", "2d", 0, 0.5, 0.5], ["Ga", "4i", 0.0483, 0, 0.3658], ["Ga", "4i", 0.2222, 0, 0.373], ["Ga", "4i", 0.3529, 0, 0.0629], ["Ga", "4i", 0.3614, 0, 0.8108]], "relaxed_in": "r²SCAN", "starting_structure": "a calculated one from the Alexandria database"}, "values": {"plasma_frequency_eV": 3.64, "rms_fermi_velocity_1e5_m_per_s": 4.66, "resistivity_times_mean_free_path_1e-16_ohm_m2": 19.6, "lowest_plasma_frequency_eV": 2.36, "highest_plasma_frequency_eV": 5.15, "resistivity_times_mean_free_path_along_best_axis_1e-16_ohm_m2": 10.6, "resistivity_times_mean_free_path_along_worst_axis_1e-16_ohm_m2": 39.2}, "ground_state": {"method": "r²SCAN", "program": "dft", "energy_above_hull_meV_per_atom": 38, "magnetic_order": "none"}, "notes_on_the_results": {"notes": ["The plasma frequency is 5.15 eV along b, 2.78 at 15° from a and 2.36 at 15° from the normal to the ab plane, with a root mean square of 3.64. On their own k-mesh, these sums have 0.42 states per eV and atom at the Fermi level.", "The resistivity times λ is 10.6 × 10⁻¹⁶ Ω m² along b, 29.6 at 8° from [10−1] and 39.2 at 22° from [101], with a harmonic mean of 19.6."]}, "run_times": {"this_property": ["r²SCAN single point with band energies, 8 runs (18 atoms, 144 k-points): from 23 s (bands at 69 k-points) to 80 s (bands at 320 k-points) on 16 vCPUs, summing to 7.3 min.", "BoltzTraP2, band interpolation and Boltzmann transport, 4 runs (18 atoms): from 2 s (10 bands, 69 irreducible k-points) to 9 s (11 bands, 1,527 irreducible k-points) on 4 vCPUs (AMD EPYC), summing to 17 s.", "Together these used 2.0 vCPU-hours."]}}